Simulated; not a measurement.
{"formula": "Ra2NbF8", "space_group": "Cm", "property": "relaxed structure and formation energy", "method": {"name": "r²SCAN", "program": "dft", "known_error": "On oxides and halides in our tests, it missed measured formation enthalpies by 0.07 eV per atom and volumes by 1% on average."}, "notes": ["A learned potential took the relaxation's first steps, and DFT finished it. No distortion of lower symmetry was looked for, except any that an order of spins or orbitals brings, so the crystal may be unstable against one.", "The values with spin–orbit coupling rest on a further run, with no atom moved and the spins started along c. All the others leave it out.", "The hull is built from a list of measured and predicted phases of these elements, in the same method. Most of those were relaxed by a learned potential and then loosely by DFT, which in a few left the potential's cell as it was.", "In our tests the cohesive energies of 22 transition metals missed by 0.4 eV per atom on average, and a compound carries its elements' errors in proportion.", "A label such as F1 counts that element's sites, in the structure's order.", "The formation energy is relative to bcc Ra, bcc Nb and F₂ molecules.", "Nearly all the compounds of Ra from which the hull is built are copies of like elements' compounds, so a missing competing phase is likelier than usual.", "Radium has no stable isotope, so this crystal is radioactive.", "Its gap is called direct or indirect in the zone of the magnetic cell, which is twice as large as the crystal's primitive cell and folds its bands.", "r²SCAN can choose the wrong magnetic order, or give one to a crystal that really has none."], "caution": "Some of these results are doubtful; see the notes after them.", "values": {"formation_energy_eV_per_atom": -3.746, "energy_above_hull_meV_per_atom": 15, "cohesive_energy_eV_per_atom": 5.24, "band_gap_eV": 0.79, "gap_is_direct": false, "least_direct_gap_eV": 0.81, "density_g_per_cm3": 6.36, "volume_Å3_per_atom": 16.53, "magnetic_order": "antiferromagnetic", "kind_of_order_is_decided_in_this_method": true, "net_moment_μB_per_formula_unit": 0.0, "formation_energy_with_spin_orbit_eV_per_atom": -3.744, "band_gap_with_spin_orbit_eV": 0.77, "dimensions_of_bonding": 3, "is_polar": true, "nearest_neighbours_Å": {"Nb–F": 1.98, "Ra–F": 2.7}, "neighbours": {"Ra": "9 F at 2.70 to 2.89 Å [1 more F at 3.36 Å]", "Nb": "7 F at 1.98 to 2.30 Å", "F1, F4 and F5": "1 Nb at 1.98 to 2.02 Å and 2 Ra at 2.74 to 2.87 Å", "F2": "2 Nb at 2.13 and 2.30 Å (149° apart)", "F3": "4 Ra (1 at 2.70, 1 at 2.74 and 2 at 2.89 Å)"}, "lowest_mixture_of_other_formulas": [{"formula": "RaNbF6", "space_group": "C2/m", "share_of_atoms": 0.727, "formation_energy_eV_per_atom": -3.645, "structure_is_by_analogy": true}, {"formula": "RaF2", "space_group": "Fm-3m", "share_of_atoms": 0.273, "formation_energy_eV_per_atom": -4.072}], "energy_above_that_mixture_meV_per_atom": 15}, "structure": {"cell": {"a": 6.443, "b": 16.101, "c": 4.264, "beta": 124.68}, "sites": [["Ra", "4b", 0, 0.163, 0], ["Nb", "2a", 0.4902, 0, 0.0455], ["F", "2a", 0.1806, 0, 1.0545], ["F", "2a", 0.6034, 0, 0.6639], ["F", "4b", -0.0005, 0.2677, 0.4942], ["F", "4b", 0.2685, 0.4178, 0.3134], ["F", "4b", 0.2954, 0.1002, 0.7405]], "relaxed_in": "r²SCAN", "before_relaxation": {"source": "a guess, made by putting other elements into another crystal's structure, with its cell estimated from like compounds, by learned potentials and a fit to DFT's volumes", "space_group": "Cm", "cell": {"a": 6.455, "b": 16.043, "c": 4.248, "beta": 125.41}, "sites": [["Ra", "4b", 0, 0.162, 0], ["Nb", "2a", 0.484, 0, 0.0403], ["F", "2a", 0.1517, 0, 0.9855], ["F", "2a", 0.5624, 0, 0.6148], ["F", "4b", 0.0039, 0.2687, 0.4943], ["F", "4b", 0.2789, 0.4188, 0.3005], ["F", "4b", 0.3229, 0.1126, 0.7858]]}}, "notes_on_the_results": {"notes": ["Through its 9 F, Ra shares faces with 2 Ra, edges with 4 Ra and 1 Nb, and corners with 3 Ra and 3 Nb. Through its 7 F, Nb shares edges with 2 Ra, and corners with 6 Ra and 2 Nb.", "Another structure of this formula, one built by analogy with a form of Ba₂NbF₈, in space group Cm too, with much the same sites, lies 8 meV per atom above the crystal.", "Without a U, the gap in r²SCAN of a compound with moments on an open d shell can be several times too narrow."]}, "run_times": {"relaxation_and_ground_state": ["The learned potential PET-MAD, first guess at the structure, which DFT may not use (11 atoms): 16 s on 4 vCPUs (Intel Xeon).", "r²SCAN single point, 6 runs (11 atoms): from 13 s (105 k-points, light settings) to 54 s (60 k-points, spin-polarised) on 4 vCPUs (AMD EPYC), summing to 3.6 min.", "r²SCAN single point, 10 runs (spin-polarised): from 23 s (11 atoms, 144 k-points, light settings) to 2.7 min (22 atoms, 144 k-points) on 16 vCPUs, summing to 11 min.", "r²SCAN relaxation (11 atoms, 216 k-points, spin-polarised, 12 steps): 7.7 min on 16 vCPUs (Intel Xeon).", "r²SCAN single point with band energies, 3 runs (22 atoms, spin-polarised): from 50 s (40 k-points, bands at 14 k-points) to 5.7 min (144 k-points, bands at 226 k-points) on 16 vCPUs (Intel Xeon), summing to 9.4 min.", "r²SCAN+SOC single point with band energies (22 atoms, 40 k-points, bands at 14 k-points): 2.8 min on 16 vCPUs (AMD EPYC).", "Together these used 8.5 vCPU-hours."]}}